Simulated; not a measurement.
{"material": "amorphous Si₅₃Al₄₇ oxynitride with 41% N", "family": "silicate glasses and oxynitrides", "design": {"base": "Si", "second": "Al", "second_percent": 47, "third": null, "third_percent": 0, "fourth": null, "fourth_percent": 0, "nitrogen": 41}, "nominal_atomic_percent": {"Al": 19.07, "N": 24.37, "O": 35.06, "Si": 21.5}, "method": "The learned potential PET-MAD-S 1.6 cooled 6 melts of about 101 atoms (starting temperature 4000 to 4200 K) at 88 to 92 K/ps, with its pressure corrected to DFT's, to 45% of their starting temperature, and then to 300 K in a few ps. r²SCAN+rVV10 then relaxed each glass's atoms and volume at 0 K. Springs kept the hot anions from pairing. So fast a quench leaves more disorder than a real glass has, and the composition may really crystallise or unmix. VASP then calculated the cells in r²SCAN+rVV10 at one k-point, without spin. A cell counts as relaxed if no force is over 0.15 eV/Å. A learned potential proposes how the ions follow a strain or a field, and directions in which it slides are pinned. That can leave one cell's modulus a fifth too high. The moduli are Voigt's averages, an upper bound. Neighbours are counted within 1.32 times the cation's usual distance to its three nearest anions, and their means are over the cations. The mean bond length averages each kind of bond's median. The formation energy is from the elements' crystals and molecules, whose runs had their own cutoff and k-meshes, with no correction. The electrons' responses are plain r²SCAN's. The spectrum is of independent electrons on a finer mesh, with the empty bands raised by HSE06's shift. Tauc's line is fitted where α is 30,000 to 200,000 per cm, and no gap is given where it ends well below the cells' lowest transitions. The index is at 633 nm, from ε∞ in a finite field, with that spectrum's dispersion.", "check_against_measurements": {"summary": "Against measurements on dense films and bulk glasses of oxides and oxynitrides, this method's mean error, and its root-mean-square error in a change, were: density 1% low and 5% (45 cases); Young's modulus 18% low and 21% (29 cases); index 1% high and 3% (34 cases); dielectric constant κ 3% low and 37% (76 cases); Tauc gap 13% low and 23% (31 cases, and 1 with no value). Over amorphous materials of all sorts, they were 1% high and 2% for 50 bond lengths, and 1% high and 13% for 53 coordination numbers. No formation energy or thermal conductivity was compared.", "properties": {"density": {"bar": "met", "least_change_taken_as_resolved": "12%"}, "Young's modulus": {"bar": "missed, with an error in a change of 21% (23% among films), against a bar of 11% and 64% for predicting no change", "least_change_taken_as_resolved": "26%"}, "refractive index": {"bar": "missed, with an error in a change of 4.1% among films, against a bar of 3.5% and 19% for predicting no change", "least_change_taken_as_resolved": "7%"}, "dielectric constant κ": {"bar": "missed, with an error in a change of 37% (45% among films), against a bar of 15% and 90% for predicting no change", "least_change_taken_as_resolved": "57%"}, "Tauc gap": {"bar": "missed, with an error in a change of 23%, against a bar of 9% and 39% for predicting no change", "least_change_taken_as_resolved": "26%"}, "mean bond length": {"bar": "missed, with an error in a change of 2.7% among films, against a bar of 2% and 22% for predicting no change", "least_change_taken_as_resolved": "4%"}, "mean coordination number": {"bar": "missed, with an error in a change of 13% (15% among films), against a bar of 10% and 69% for predicting no change", "least_change_taken_as_resolved": "17%"}}}, "density_g_per_cm3": {"mean": 2.883, "standard_error": 0.045, "cells": 6}, "youngs_modulus_gpa": {"mean": 164.722, "standard_error": 7.534, "cells": 6}, "refractive_index": {"mean": 1.766, "standard_error": 0.011, "cells": 4}, "static_dielectric_constant": {"mean": 7.182, "standard_error": 0.308, "cells": 4}, "tauc_gap_ev": {"mean": 5.034, "standard_error": 0.172, "cells": 4}, "mean_coordination": {"mean": 4.131, "standard_error": 0.022, "cells": 6}, "mean_bond_length_angstrom": {"mean": 1.764, "standard_error": 0.004, "cells": 6}, "formation_energy_ev_per_atom": {"mean": -2.215, "standard_error": 0.01, "cells": 6}, "reuss_lower_bound_on_youngs_modulus_gpa": 158.195, "neighbours": {"Al": {"N": {"number": 1.861, "median_distance_angstrom": 1.889}, "O": {"number": 2.4, "median_distance_angstrom": 1.818}}, "N": {"Al": {"number": 1.456, "median_distance_angstrom": 1.889}, "Si": {"number": 1.844, "median_distance_angstrom": 1.72}}, "O": {"Al": {"number": 1.302, "median_distance_angstrom": 1.818}, "Si": {"number": 1.184, "median_distance_angstrom": 1.644}}, "Si": {"N": {"number": 2.085, "median_distance_angstrom": 1.72}, "O": {"number": 1.931, "median_distance_angstrom": 1.644}}}, "spectrum": {"note": "Near and below the gap it includes the defect states that so fast a quench leaves.", "photon_energy_ev": [4.0, 4.5, 5.0, 5.5, 6.0, 6.5, 7.0, 7.5, 8.0], "epsilon_2": [0.001, 0.009, 0.028, 0.112, 0.25, 0.471, 0.74, 1.149, 1.555]}, "notes_on_the_results": {"remarks": ["HSE06's highest filled and lowest empty levels at Γ, which may be a defect's, lie 4.71, 3.70, 4.77, 4.35 eV apart in the cells. It puts the six levels on each side of the gap 0.94 eV further apart, on average, than r²SCAN does.", "Tauc's line is fitted to the cells' mean r²SCAN spectrum of independent electrons, raised by that much, where α is 30,000 to 200,000 cm⁻¹. α first reaches 10,000 cm⁻¹ at 5.25 eV and 100,000 cm⁻¹ at 6.70 eV.", "The cells' own indices are 1.742, 1.780, 1.790, 1.752, and those cells' mean density is 2.826 g/cm³."]}, "run_times": ["melt and quench on the learned potential PET-MAD-S 1.6 (with VASP's single points, to correct its pressure), 6 runs (99 to 101 atoms): 5,156 to 7,189 s each on 4 vCPUs (AMD EPYC).", "r²SCAN+rVV10 relaxation in VASP, 6 runs (99 to 101 atoms): 212 to 396 s each on 16 vCPUs (AMD EPYC, Intel Xeon).", "r²SCAN response to a field in VASP, 4 runs (101 atoms): 569 to 1,270 s each on 16 vCPUs (AMD EPYC, Intel Xeon).", "r²SCAN+rVV10 force constants in VASP, 4 runs (101 atoms): 338 to 622 s each on 16 vCPUs (AMD EPYC).", "r²SCAN+rVV10 elastic constants in VASP, 6 runs (99 to 101 atoms): 582 to 761 s each on 16 vCPUs (AMD EPYC, Intel Xeon).", "HSE06 levels in VASP, 4 runs (101 atoms): 85 to 147 s each on 16 vCPUs (AMD EPYC, Intel Xeon).", "r²SCAN optical spectrum in VASP, 4 runs (101 atoms): 279 to 694 s each on 16 vCPUs (AMD EPYC, Intel Xeon)."]}